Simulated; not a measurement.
{"formula": "BiFePtO6", "space_group": "P-31c", "property": "lattice thermal conductivity", "of": {"temperature_K": 300}, "method": {"name": "the phonons' Boltzmann equation with three-phonon, four-phonon and isotope scattering but none by electrons or spins, and wave-like tunnelling between branches, on forces from r²SCAN+U", "program": "The DFT code, phono3py 4.13 and FourPhonon 1.3, with our own scripts for the force constants", "known_error": "In our test of r²SCAN near 300 K on 44 crystals that are bonded in three dimensions, it lay typically 13% above single crystals' measured values and 50% above polycrystals', and one in ten was off by a factor of 2. None of those was a metal or a magnet, or held hydrogen."}, "notes": ["The conductivity is a mean over directions, for the perfect lattice as it is at 0 K, whether or not that survives to this temperature.", "The force constants were fitted to the forces in 40 randomly displaced supercells, without the long-range forces of Born charges, which need a gap.", "The strongest bonds set the cubic forces' share, which says little of a loosely held atom.", "The carriers' medians are weighted by the heat that each mode carries, and that of the free path needn't be the product of the other two. These medians follow whichever modes still carry the heat, so more scattering can raise them.", "Branches are counted from the lowest at each wavevector.", "The phonons' mesh has 405 wavevectors, and a listed mode's share of the heat is that of all its equivalent wavevectors together. The modes nearest Γ also stand for the longer waves that the mesh misses, so their shares, and those of the lowest frequencies, depend on the mesh.", "Tunnelling between branches is in the conductivity, and is left out of the shares of the heat and of the medians.", "The crystal is taken as perfectly ordered, and any mixing of its elements on one kind of site, as in a solid solution, would usually lower the conductivity, and greatly if their masses differ widely.", "The heat capacity and the diffusivity too are the vibrations' alone.", "The supercells' electrons are smeared by 0.2 eV, which weakens any anomaly that comes from the Fermi surface.", "Wavevectors q are in the reciprocal axes of the conventional cell.", "The vibrations are calculated without spin–orbit coupling, which can shift them with such heavy atoms.", "The remaining notes are on the crystal's structure and ground state.", "r²SCAN+U can choose the wrong magnetic order, or give one to a crystal that really has none."], "caution": "Some of these results are doubtful; see the notes after them.", "values": {"conductivity_W_per_m_K": 13, "conductivity_by_axis_W_per_m_K": {"a": 13, "b": 13, "c": 12}, "isotopically_pure_conductivity_W_per_m_K": 13, "conductivity_in_100_nm_grains_W_per_m_K": 7.2, "conductivity_by_axis_within_one_100_nm_grain_W_per_m_K": {"a": 7.0, "b": 7.0, "c": 7.5}, "frequency_below_which_heat_is_carried_in_100_nm_grains_cm-1": {"50%": 80, "90%": 159}, "percent_of_heat_by_the_lowest_three_branches_in_100_nm_grains": 59, "lattice_thermal_diffusivity_mm2_per_s": 4.6, "isochoric_heat_capacity_MJ_per_m3_K": 2.75, "heat_carriers": {"median_free_path_nm": 64, "median_speed_km_per_s": 2.7, "median_lifetime_ps": 22, "percent_of_heat_capacity_that_carries_half_the_heat": 1.2}, "frequency_below_which_heat_is_carried_cm-1": {"50%": 62, "90%": 122}, "percent_of_heat_by_frequency_cm-1": {"0 to 40": 21, "40 to 60": 27, "60 to 80": 18, "80 to 100": 17, "100 to 120": 7, "120 to 140": 3, "140 to 160": 2, "160 to 180": 1, "over 180": 5}, "percent_of_heat_by_branch": {"1": 29, "2": 21, "3": 22, "4": 8, "5": 5, "6": 3, "7 to 54": 11}, "modes_that_carry_the_most_heat": [{"branch": 1, "at": "q = (1/9, 0, 1/5)", "equivalent_wavevectors": 12, "frequency_cm-1": 27, "speed_km_per_s": 2.6, "lifetime_ps": 130, "percent_of_heat": 6.3}, {"branch": 3, "at": "q = (1/9, 0, 0)", "equivalent_wavevectors": 6, "frequency_cm-1": 45, "speed_km_per_s": 5.2, "lifetime_ps": 47, "percent_of_heat": 5.6}, {"branch": 1, "at": "q = (1/9, 0, 0)", "equivalent_wavevectors": 6, "frequency_cm-1": 25, "speed_km_per_s": 3.0, "lifetime_ps": 140, "percent_of_heat": 5.6}, {"branch": 3, "at": "q = (1/9, 0, 1/5)", "equivalent_wavevectors": 12, "frequency_cm-1": 60, "speed_km_per_s": 5.2, "lifetime_ps": 22, "percent_of_heat": 4.3}, {"branch": 2, "at": "q = (1/9, 0, 1/5)", "equivalent_wavevectors": 12, "frequency_cm-1": 35, "speed_km_per_s": 3.2, "lifetime_ps": 46, "percent_of_heat": 3.4}, {"branch": 2, "at": "q = (1/9, 0, 0)", "equivalent_wavevectors": 6, "frequency_cm-1": 29, "speed_km_per_s": 3.4, "lifetime_ps": 47, "percent_of_heat": 2.4}, {"branch": 3, "at": "q = (0, 0, 1/5)", "equivalent_wavevectors": 2, "frequency_cm-1": 31, "speed_km_per_s": 4.2, "lifetime_ps": 72, "percent_of_heat": 1.8}, {"branch": 1, "at": "q = (1/9, 0, 2/5)", "equivalent_wavevectors": 12, "frequency_cm-1": 41, "speed_km_per_s": 2.6, "lifetime_ps": 39, "percent_of_heat": 1.6}], "heat_capacity_weighted_anharmonic_linewidth_percent_of_frequency": 1.2, "cubic_forces_at_classical_thermal_displacements_percent_of_harmonic": 15, "four_phonon_percent_of_heat_carrying_phonons_scattering": 3, "tunnelling_percent_of_conductivity": 2}, "structure": {"cell": {"a": 5.145, "c": 9.208}, "sites": [["Bi", "2b", 0, 0, 0], ["Fe", "2c", "1/3", "2/3", 0.25], ["Pt", "2d", "2/3", "1/3", 0.25], ["O", "12i", -0.001, 0.3517, 0.6323]], "relaxed_in": "r²SCAN+U (U = 2.5 eV on Fe)", "starting_structure": "a calculated one from the Alexandria database"}, "ground_state": {"method": "r²SCAN+U", "program": "dft", "energy_above_hull_meV_per_atom": 74, "magnetic_order": "antiferromagnetic"}, "notes_on_the_results": {"notes": ["The forces are those of the antiferromagnetic state that was calculated, at 0 K. Its spins or orbitals then have less symmetry than the crystal, so the fit averages the force constants over their domains, and misses the harmonic forces by 1.9%. Heat that the spins carry is left out, and so is their scattering of phonons. That scattering would lower the lattice's part, above all where the spins are disordered.", "In r²SCAN+U the crystal has no gap, or one of under 0.1 eV. Heat that electrons carry, which is most of a good metal's, is left out, and so is their scattering of phonons. In our test, InAs, InSb and black phosphorus, whose calculated gaps are under 0.1 eV, came within 13% of their measured conductivities. Cu, TiC and θ-TaN came within 15% of the lattice's part in published calculations that have that scattering, but W was 4 times as high. Al was about 2 to 3.5 times as high as published even without it. TiN, HfN, TaC and NbC, which were checked for their high values, were 4 to 9 times as high as published lattice parts.", "The conductivity would be 3% higher without four-phonon scattering, and unchanged in the relaxation-time approximation.", "Our own correction for the longest sound waves, which phono3py's mesh samples poorly, gives 13% of the conductivity.", "The grains' walls are taken to scatter every phonon. The conductivity in grains includes 0.31 W/(m K) of tunnelling, which was calculated again with the walls' scattering added to the modes' widths. The values by axis within one grain include tunnelling.", "By the fitted force constants, the lowest optical mode at Γ is 113 cm⁻¹, moving the atoms mostly perpendicular to c, with 93% of its kinetic energy on Bi; and the lowest mode of the waves that double the cell, at A, is 61 cm⁻¹, moving the atoms mostly perpendicular to c, with 40% of its kinetic energy on Bi, 35% on Pt and 16% on O. A mode can be low because its atoms are heavy, so these shares needn't show which atom is held most loosely.", "A separate calculation of its harmonic spectrum, by frozen waves, found no imaginary mode at its own wavevectors.", "The remaining notes are on the crystal's structure and ground state.", "The crystal comes out as a metal with its U, which suits insulators: a U favours moments, and an order of charges or orbitals that would open a gap can be missed."]}, "run_times": {"this_property": ["Drawing of randomly displaced supercells: 3 s on 4 vCPUs (AMD EPYC).", "r²SCAN+U single point, 44 runs (spin-polarised): from 2.1 min (108 atoms, 18 k-points) to 16 min (180 atoms, 32 k-points) on 16 vCPUs, summing to 3.5 h.", "phono3py and FourPhonon, phonon Boltzmann transport with three-phonon scattering and randomly sampled four-phonon processes, after a fit of force constants to given forces (18 atoms, 405 three-phonon q-points): 3.5 min on 16 vCPUs (AMD EPYC).", "Together these used 57 vCPU-hours."]}}